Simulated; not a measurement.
{"formula": "RbSO2F", "space_group": "P2_1/m", "property": "band gap", "method": {"name": "HSE06, without phonons or spin–orbit coupling, but for the values that name the coupling", "program": "dft"}, "notes": ["Coordinates of k are in the reciprocal axes of the conventional cell."], "values": {"band_gap_eV": 5.8, "gap_type": "direct", "valence_top_at": "zone-boundary point k = (0.5, 0, −0.5)", "conduction_bottom_at": "zone-boundary point k = (0.5, 0, −0.5)", "least_direct_gap_eV": 5.8, "band_gap_with_spin_orbit_eV": 5.8}, "structure": {"cell": {"a": 4.78, "b": 5.918, "c": 7.058, "beta": 106.19}, "sites": [["Rb", "2e", 0.1623, 0.25, 0.2852], ["S", "2e", 0.3966, 0.25, 0.8243], ["O", "4f", 0.3308, 0.0447, 0.7026], ["F", "2e", 0.7831, 0.25, 0.8737]], "relaxed_in": "r²SCAN", "starting_structure": "a calculated one from the Materials Project"}, "ground_state": {"method": "r²SCAN", "program": "dft", "energy_above_hull_meV_per_atom": 53, "band_gap_eV": 4.63, "magnetic_order": "none"}, "notes_on_the_results": {"notes": ["The valence bands are as high at a point near k = (0.5, 0.2, −0.5), to within 0.01 eV.", "Spin–orbit coupling doesn't change the gap in r²SCAN on this structure, and so is taken not to change HSE06's."], "on_the_method": {"known_error": "In our tests on crystals other than halides to which it gave 4 to 6 eV, HSE06 missed 14 measured band gaps by 0.4 eV on average, nearly always too narrow, and 28 edges of absorption by as much, either way."}}, "run_times": {"this_property": ["HSE06 single point with band energies (10 atoms, 30 k-points, bands at 7 k-points): 13 s on 16 vCPUs (AMD EPYC).", "r²SCAN+SOC single point with band energies (10 atoms, 48 k-points, with a search for the band edges over many further k-points): 9 s on 16 vCPUs (AMD EPYC).", "Together these used 5.9 vCPU-minutes.", "Of these, the runs added for a study of the band edges with spin–orbit coupling (methods run: r²SCAN+SOC) used 2.4 vCPU-minutes.", "A calculation may also rest on runs that weren't added for it."]}}